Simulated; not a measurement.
{"series": "the W 4f line of W that is bonded to seven W and two O at an interface, from that of the W electrode there, by the stack", "what_changes": "the stack, and the atom's own place and strain", "about": "These values are gathered from the members' own records, and the series may have further members that aren't given here. A pair of members is compared in the methods that have both. The methods disagree on it if two put it in opposite orders, each by more than any stated margin, and it's otherwise too close to tell if one is within that margin. Signs are counted likewise. A percentage is null where the mean size is within the margin. Agreement between methods doesn't show that they're right.", "quantities": [{"quantity": "its shift, in eV", "methods_and_checks": ["XPS binding energies by ΔSCF in VASP 6.6.1, with plane waves to 420 eV and PAW potentials, in the meta-GGA r²SCAN, the meta-GGA LAK and the GGA PBEsol, each self-consistent. A binding energy is the total energy with one core electron taken from one atom, less the ground state's, with the atoms held. The valence electrons relax about the hole. The hole is spherical and has no spin, and the other core electrons are frozen, so there are no multiplets, spin–orbit splittings, satellites or widths. The structures were relaxed beforehand in our DFT code's r²SCAN. The runs have the one k-point (¼, ¼, 0), 0.2 eV of Gaussian smearing and no spin. The electron goes to the Fermi level, so the cell stays neutral. The hole's periodic images are removed by this study's own model of a Gaussian charge between grounded plates, with the oxide's calculated optical permittivity. The metal's electrons screen the hole, partly on its own atom, whose gain is counted in the bands within about 1 eV of the Fermi level. Holes are made only in the metal and within about 5.5 Å of it, since in so small a cell a further one and its images can pull the oxide's conduction band down to the Fermi level. Each binding energy is calculated as a difference from the same line in a gas, and put on an absolute scale by the measured W 4f₇/₂ at 37.92 eV in W(CO)₆ (as given in Chen, Lawrence Berkeley Laboratory preprint LBL-11443, 1980). A shift uses no measured value. Against measurements, this study's HSE06 values (r²SCAN's at metals) were off on average by 0.32 eV (28.4%) in 55 shifts of atoms at interfaces or defects (with the right sign in 50 of the 51 of 0.3 eV or more), 0.33 eV (12.1%) in 16 shifts between layers (with the right sign in 16 of the 16 of 0.3 eV or more) and 0.42 eV (42% of a typical shift of 1 eV) in 38 lines counted from another element's or from a metal's Fermi level. Our marks are 25% with nine right signs in ten for each of the first two groups, and 0.5 eV for the third. By those, the first misses. Without GeO₂'s values, whose miss led us to change Ge's PAW file, the first group was 0.29 eV (26.6%) off, and the first misses. 49 more measured values have no calculated one. A measured peak's assignment to a bonding is itself often inferred, and some were measured on another shell, as Ga's and Ge's 3d. Of the shifts in the first two groups, W's 3 were 0.08 eV (22%) off, too small. As a test of the frozen core, HSE06's shifts between gas molecules were set against all-electron ΔSCF in PySCF: W 4f was, in one shift, 0.20 eV (5%) too large. Each value is one atom's, in one small model, and atoms of one bonding differ by a few tenths of an eV in a glass. The core is frozen but for the hole."], "members": [{"member": "W1 in a stack of monoclinic HfO₂(010) between W(110) electrodes with 5.6 more O per nm², in the electrode's outer plane at interface 2", "r²SCAN": 0.22, "LAK": 0.2, "PBEsol": 0.22}, {"member": "W13 in a stack of orthorhombic Hf₀.₅Zr₀.₅O₂ between W(001) electrodes with 6.0 more O per nm², in the electrode's outer plane at interface 2", "r²SCAN": 0.65, "LAK": 0.67, "PBEsol": 0.59}, {"member": "W69 in a stack of amorphous Al₂O₃ between W(110) electrodes with 6.2 more O per nm², in the electrode's outer plane at interface 1", "r²SCAN": 0.37, "LAK": 0.36, "PBEsol": 0.34}, {"member": "W76 in a stack of orthorhombic Hf₀.₅Zr₀.₅O₂ between W(001) electrodes, in the electrode's outer plane at interface 1", "note": "At interface 2 the electrode has drawn O outwards, so that the oxide's outer layers there are rebuilt and have O vacancies of their own.", "r²SCAN": 0.22, "LAK": 0.21, "PBEsol": 0.23}, {"member": "W77 in a stack of orthorhombic Hf₀.₅Zr₀.₅O₂ between W(001) electrodes with 6.0 more O per nm², in the electrode's outer plane at interface 1", "r²SCAN": 0.12, "LAK": 0.11, "PBEsol": 0.12}, {"member": "W78 in a stack of amorphous SiO₂ between W(110) electrodes with 1.8 more O per nm², in the electrode's outer plane at interface 1", "r²SCAN": 0.07, "LAK": 0.05, "PBEsol": 0.06}], "agreement": {"margin": 0.1, "all methods": {"on_each_member's_sign": {"agree": 5, "disagree": 0, "too_close_to_tell": 1}, "on_each_pair's_order": {"agree": 11, "disagree": 0, "too_close_to_tell": 4}}, "LAK against r²SCAN": {"on_each_member's_sign": {"agree": 5, "disagree": 0, "too_close_to_tell": 1}, "on_each_pair's_order": {"agree": 11, "disagree": 0, "too_close_to_tell": 4}, "mean_difference": -0.00833, "mean_absolute_difference_as_percent_of_the_mean_size": 5.5, "mean_absolute_difference_in_changes_between_members_as_percent_of_their_mean_size": 6.3}, "PBEsol against r²SCAN": {"on_each_member's_sign": {"agree": 5, "disagree": 0, "too_close_to_tell": 1}, "on_each_pair's_order": {"agree": 11, "disagree": 0, "too_close_to_tell": 4}, "mean_difference": -0.015, "mean_absolute_difference_as_percent_of_the_mean_size": 6.7, "mean_absolute_difference_in_changes_between_members_as_percent_of_their_mean_size": 12.3}}}]}